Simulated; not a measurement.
{"material": "amorphous Nb₂O₅ on Si", "family": "amorphous insulators on silicon, germanium and other cubic channels", "design": {"channel": "Si", "host": "Nb", "guest": null, "share": 0.3, "nitrogen": 0}, "what": "one periodic stack of amorphous Nb₂O₅ and Si(001), with two interfaces", "formula": "Nb32O96Si88", "method": "A stack is periodic, with two abrupt interfaces on Si(001), and has no native oxide, interlayer, hydrogen or fixed charge. The insulator has just enough extra anions to take the electrons of the faces' cut bonds. The insulator was melted and quenched between the faces by the learned potential PET-MAD, with every mass set to 25 u, under restraints that keep the channel whole, its back bonds free of anions, the anions apart and the film unpolarised. Then r²SCAN relaxed it for up to about eight steps at one k-point, with the channel's inner planes held, and lined up the two sides by the potentials at their atoms. The insulator's edges are medians over 6 cells of the glass alone, which PET-MAD quenched and r²SCAN relaxed. They are from PBE0 with 1/ε∞ of exact exchange, in one snapshot of PET-MAD's zero-point and 300 K vibrations. The channel's edges are HSE06's at r²SCAN's lattice, with the valence edge raised as spin–orbit coupling raises r²SCAN's. The code is our DFT code, but for the channel's lattice and spin–orbit shift and the glass's ε∞, which are VASP's.", "check_against_measurements": {"summary": "This method failed its check, against internal photoemission from one group on 12 channels and photoemission from seven groups on silicon. Between channels, a change in the insulator's conduction edge over the channel's valence edge was 0.68 eV off (root mean square), where 0.5 was allowed and predicting no change gives 0.70. A change of insulator was 0.69 eV off for electrons, against 0.64, and 0.87 for holes, against 0.92. Without silica, both were about twice as far off as predicting no change. Against internal photoemission, the conduction edges of insulators other than silica lay 0.5 eV too low on silicon, on average, and 0.5 eV too high on germanium. Barriers for holes were 0.7 eV too high on average, and Al₂O₃'s and HfO₂'s on silicon 0.9 to 2.3 eV too high. Nine of the alloy channels weren't compared, SiGe among them. The channel's gap, which the barrier for electrons subtracts, is unchecked, as are the density, the permittivity and the bonds.", "properties": {}}, "caveats": ["The potential feels no long-range field, and it sets where the ions near the interface end up, and so the interface's dipole. Melting eight pairs again in r²SCAN moved their mean barriers by up to 0.7 eV, and the standard errors leave that out.", "A stack has a gap if r²SCAN gives it over 0.3 eV at its one k-point. The others are averaged in, and the mean is unsound if they are the majority.", "By our own rule, a cell is partly crystallised if its cations' strongest Bragg peak is over half a perfect crystal's. Glassy ones have 0.15 to 0.4 of it, and some lie between.", "The hybrid's gaps of these glasses can miss those of real films by about 2 eV either way. Silica's is 9.9 eV against a measured 8.9 (Afanas'ev and Stesmans, 2000)."], "this_stack": {"electron_barrier_ev": null, "hole_barrier_ev": null, "r2scan_gap_at_one_k_point_ev": 0.007}, "mean_of_all_stacks": {"electron_barrier_ev": null, "hole_barrier_ev": null, "percent_with_a_gap": 20.0}, "partly_crystallised": false, "strongest_bragg_peak_of_the_cations": 0.365, "mean_atom_of_the_channel_faces": {"bonds_to_insulator_anions": 2.125, "bonds_to_insulator_cations": 0.062, "bonds_along_the_face": 0.0, "share_with_under_four_bonds": 0.0}, "largest_force_left_ev_angstrom": 0.056, "quench_ps": 13.8, "structure_from_learned_potential": {"lattice_angstrom": [[10.88, 0.0, 0.0], [0.0, 10.88, 0.0], [0.0, 0.0, 39.262]], "sites_fractional": [["Si", 0.9627, 0.9817, 0.347], ["Si", 0.2772, 0.2711, 0.3458], ["Si", 0.0469, 0.5383, 0.3531], ["Si", 0.2462, 0.7519, 0.3426], ["Si", 0.4595, 0.9522, 0.355], ["Si", 0.7458, 0.2916, 0.3485], ["Si", 0.4747, 0.483, 0.3449], ["Si", 0.7725, 0.7628, 0.3496], ["Si", 0.1266, 0.3804, 0.3147], ["Si", 0.3792, 0.1137, 0.3156], ["Si", 0.1159, 0.8819, 0.3121], ["Si", 0.3712, 0.6244, 0.3099], ["Si", 0.6218, 0.3878, 0.3082], ["Si", 0.8594, 0.1296, 0.3124], ["Si", 0.617, 0.8667, 0.317], ["Si", 0.8877, 0.6255, 0.3155], ["Si", 0.9983, 0.2499, 0.2794], ["Si", 0.2489, 0.0024, 0.2782], ["Si", 0.9997, 0.7506, 0.2773], ["Si", 0.2468, 0.4973, 0.2766], ["Si", 0.5, 0.2449, 0.2782], ["Si", 0.7423, 0.9958, 0.2789], ["Si", 0.5017, 0.7488, 0.2777], ["Si", 0.7575, 0.5086, 0.2775], ["Si", 0.125, 0.125, 0.2425], ["Si", 0.375, 0.375, 0.2425], ["Si", 0.125, 0.625, 0.2425], ["Si", 0.375, 0.875, 0.2425], ["Si", 0.625, 0.125, 0.2425], ["Si", 0.875, 0.375, 0.2425], ["Si", 0.625, 0.625, 0.2425], ["Si", 0.875, 0.875, 0.2425], ["Si", 0.0, 0.0, 0.2078], ["Si", 0.25, 0.25, 0.2078], ["Si", 0.0, 0.5, 0.2078], ["Si", 0.25, 0.75, 0.2078], ["Si", 0.5, 0.0, 0.2078], ["Si", 0.75, 0.25, 0.2078], ["Si", 0.5, 0.5, 0.2078], ["Si", 0.75, 0.75, 0.2078], ["Si", 0.125, 0.375, 0.1732], ["Si", 0.375, 0.125, 0.1732], ["Si", 0.125, 0.875, 0.1732], ["Si", 0.375, 0.625, 0.1732], ["Si", 0.625, 0.375, 0.1732], ["Si", 0.875, 0.125, 0.1732], ["Si", 0.625, 0.875, 0.1732], ["Si", 0.875, 0.625, 0.1732], ["Si", 0.0, 0.25, 0.1386], ["Si", 0.25, 0.0, 0.1386], ["Si", 0.0, 0.75, 0.1386], ["Si", 0.25, 0.5, 0.1386], ["Si", 0.5, 0.25, 0.1386], ["Si", 0.75, 0.0, 0.1386], ["Si", 0.5, 0.75, 0.1386], ["Si", 0.75, 0.5, 0.1386], ["Si", 0.125, 0.125, 0.1039], ["Si", 0.375, 0.375, 0.1039], ["Si", 0.125, 0.625, 0.1039], ["Si", 0.375, 0.875, 0.1039], ["Si", 0.625, 0.125, 0.1039], ["Si", 0.875, 0.375, 0.1039], ["Si", 0.625, 0.625, 0.1039], ["Si", 0.875, 0.875, 0.1039], ["Si", 0.9996, 0.0008, 0.0692], ["Si", 0.2503, 0.2524, 0.0689], ["Si", 0.9997, 0.4975, 0.0684], ["Si", 0.251, 0.7541, 0.0679], ["Si", 0.4997, 0.9961, 0.0689], ["Si", 0.7545, 0.25, 0.0698], ["Si", 0.4918, 0.5057, 0.07], ["Si", 0.7492, 0.7529, 0.0689], ["Si", 0.124, 0.3716, 0.0331], ["Si", 0.3756, 0.1241, 0.0351], ["Si", 0.1246, 0.8808, 0.0331], ["Si", 0.377, 0.6305, 0.0322], ["Si", 0.6237, 0.3816, 0.0395], ["Si", 0.8862, 0.1335, 0.0345], ["Si", 0.6245, 0.8742, 0.0328], ["Si", 0.8733, 0.6268, 0.0347], ["Si", 0.0269, 0.2278, 0.9889], ["Si", 0.2349, 0.0234, 0.9985], ["Si", 0.0151, 0.7342, 0.0002], ["Si", 0.2246, 0.5276, 0.0], ["Si", 0.5291, 0.2337, 0.0064], ["Si", 0.7381, 0.0241, 0.0024], ["Si", 0.5274, 0.7256, 0.9952], ["Si", 0.7279, 0.514, 0.0032], ["O", 0.491, 0.2459, 0.8968], ["O", 0.5238, 0.5427, 0.3808], ["O", 0.5529, 0.483, 0.5882], ["O", 0.1513, 0.6484, 0.3616], ["Nb", 0.882, 0.3554, 0.41], ["O", 0.0412, 0.8198, 0.847], ["O", 0.8014, 0.4819, 0.435], ["O", 0.8842, 0.3332, 0.83], ["Nb", 0.1588, 0.5334, 0.7868], ["O", 0.5176, 0.0023, 0.3909], ["O", 0.1522, 0.1209, 0.8748], ["O", 0.0972, 0.6483, 0.7006], ["O", 0.9601, 0.7866, 0.9644], ["O", 0.5022, 0.2576, 0.4245], ["Nb", 0.7062, 0.2936, 0.8337], ["O", 0.6738, 0.1433, 0.8564], ["O", 0.0344, 0.3591, 0.9655], ["Nb", 0.6677, 0.5545, 0.4085], ["Nb", 0.3971, 0.3835, 0.8268], ["Nb", 0.4763, 0.6721, 0.8701], ["Nb", 0.6056, 0.1547, 0.4083], ["O", 0.5942, 0.6163, 0.9011], ["Nb", 0.2554, 0.4771, 0.9148], ["O", 0.3427, 0.604, 0.5711], ["Nb", 0.408, 0.9096, 0.929], ["O", 0.8752, 0.7267, 0.7971], ["O", 0.3079, 0.4317, 0.7894], ["O", 0.7046, 0.4575, 0.5087], ["O", 0.8187, 0.7425, 0.9051], ["O", 0.3246, 0.2107, 0.8357], ["O", 0.5192, 0.8567, 0.8849], ["O", 0.3705, 0.5264, 0.657], ["O", 0.6945, 0.4212, 0.8641], ["Nb", 0.5185, 0.7285, 0.7443], ["O", 0.9138, 0.1792, 0.9633], ["Nb", 0.5953, 0.6549, 0.5856], ["O", 0.7804, 0.9532, 0.9677], ["O", 0.5032, 0.7232, 0.6245], ["O", 0.1049, 0.5143, 0.8997], ["Nb", 0.5744, 0.1922, 0.934], ["O", 0.4752, 0.7824, 0.9591], ["O", 0.0089, 0.0441, 0.832], ["Nb", 0.5796, 0.544, 0.5004], ["O", 0.3498, 0.6225, 0.8985], ["O", 0.6306, 0.6172, 0.9874], ["Nb", 0.3999, 0.4585, 0.5656], ["O", 0.2498, 0.8578, 0.9005], ["O", 0.1123, 0.3896, 0.6623], ["O", 0.6639, 0.6752, 0.839], ["O", 0.0036, 0.949, 0.9093], ["O", 0.3906, 0.7657, 0.8307], ["O", 0.3045, 0.9578, 0.9664], ["O", 0.0857, 0.1674, 0.712], ["O", 0.761, 0.2147, 0.4236], ["Nb", 0.012, 0.4359, 0.8582], ["O", 0.8665, 0.8743, 0.3603], ["Nb", 0.652, 0.9701, 0.8616], ["O", 0.7528, 0.2395, 0.7857], ["O", 0.241, 0.2986, 0.9237], ["O", 0.0117, 0.2665, 0.4316], ["Nb", 0.4281, 0.6886, 0.6673], ["Nb", 0.759, 0.5846, 0.8857], ["O", 0.463, 0.5369, 0.8406], ["O", 0.7737, 0.9182, 0.8311], ["O", 0.2272, 0.2167, 0.382], ["O", 0.674, 0.7778, 0.7615], ["Nb", 0.3774, 0.909, 0.8086], ["O", 0.5637, 0.7282, 0.6966], ["O", 0.9126, 0.354, 0.7272], ["O", 0.7321, 0.6943, 0.3863], ["Nb", 0.1123, 0.1408, 0.4113], ["O", 0.1409, 0.1302, 0.9849], ["Nb", 0.7107, 0.6411, 0.794], ["O", 0.3788, 0.3751, 0.3561], ["Nb", 0.1384, 0.151, 0.8212], ["Nb", 0.306, 0.2089, 0.8874], ["O", 0.2243, 0.0808, 0.7778], ["Nb", 0.2793, 0.384, 0.6444], ["O", 0.2378, 0.9708, 0.8329], ["O", 0.5822, 0.6694, 0.5357], ["O", 0.8859, 0.2754, 0.3653], ["O", 0.2826, 0.4993, 0.9622], ["O", 0.7895, 0.4144, 0.978], ["O", 0.7456, 0.9685, 0.9], ["O", 0.7449, 0.6711, 0.5966], ["O", 0.3484, 0.8475, 0.362], ["O", 0.898, 0.5628, 0.8544], ["O", 0.4422, 0.4458, 0.518], ["O", 0.1447, 0.5511, 0.8329], ["Nb", 0.0709, 0.3415, 0.7078], ["O", 0.9588, 0.3346, 0.8951], ["O", 0.5867, 0.5868, 0.4514], ["O", 0.2996, 0.793, 0.6736], ["O", 0.5464, 0.3195, 0.8132], ["O", 0.6381, 0.1362, 0.992], ["O", 0.8219, 0.5024, 0.9208], ["O", 0.7658, 0.4842, 0.7865], ["O", 0.1591, 0.913, 0.7247], ["O", 0.353, 0.0602, 0.905], ["O", 0.3269, 0.3954, 0.8736], ["Nb", 0.131, 0.936, 0.8753], ["O", 0.0227, 0.2061, 0.7801], ["O", 0.9999, 0.4766, 0.7841], ["O", 0.5127, 0.9859, 0.8247], ["O", 0.0249, 0.0304, 0.3825], ["O", 0.488, 0.2832, 0.9681], ["O", 0.4105, 0.8542, 0.7622], ["O", 0.1653, 0.4207, 0.7371], ["O", 0.3662, 0.6474, 0.7204], ["O", 0.1195, 0.6311, 0.9917], ["O", 0.3039, 0.3555, 0.5959], ["Nb", 0.867, 0.8769, 0.9307], ["O", 0.1812, 0.6896, 0.7677], ["Nb", 0.2096, 0.7376, 0.7183], ["Nb", 0.0977, 0.0473, 0.7473], ["Nb", 0.9303, 0.8768, 0.8127], ["O", 0.9918, 0.4801, 0.3881], ["O", 0.7267, 0.4154, 0.379], ["O", 0.5415, 0.0203, 0.9382], ["O", 0.5437, 0.5981, 0.7736], ["Nb", 0.8912, 0.333, 0.7768], ["O", 0.1145, 0.3145, 0.8346], ["Nb", 0.8821, 0.3389, 0.9402], ["O", 0.3399, 0.2641, 0.6667], ["O", 0.7305, 0.2444, 0.9264], ["O", 0.1871, 0.0622, 0.4425], ["O", 0.6371, 0.1991, 0.3628], ["O", 0.9733, 0.9528, 0.7701]]}, "structure_after_r2scan": {"lattice_angstrom": [[10.88, 0.0, 0.0], [0.0, 10.88, 0.0], [0.0, 0.0, 39.262]], "sites_fractional": [["Si", 0.9653, 0.9826, 0.3464], ["Si", 0.2778, 0.2714, 0.3453], ["Si", 0.0459, 0.539, 0.3512], ["Si", 0.2456, 0.7516, 0.3416], ["Si", 0.4592, 0.9512, 0.3533], ["Si", 0.7366, 0.3007, 0.349], ["Si", 0.4738, 0.4845, 0.3432], ["Si", 0.7731, 0.766, 0.3482], ["Si", 0.1267, 0.3798, 0.3145], ["Si", 0.3782, 0.1136, 0.3156], ["Si", 0.1159, 0.8828, 0.3113], ["Si", 0.3703, 0.6253, 0.3085], ["Si", 0.6219, 0.3882, 0.3066], ["Si", 0.8641, 0.1268, 0.3112], ["Si", 0.6159, 0.8663, 0.3164], ["Si", 0.8875, 0.627, 0.3151], ["Si", 0.9988, 0.2509, 0.279], ["Si", 0.2495, 0.003, 0.2778], ["Si", 0.9996, 0.7511, 0.2769], ["Si", 0.246, 0.4961, 0.2763], ["Si", 0.4986, 0.2436, 0.2779], ["Si", 0.7416, 0.9956, 0.2787], ["Si", 0.5021, 0.749, 0.277], ["Si", 0.7589, 0.5097, 0.277], ["Si", 0.125, 0.125, 0.2425], ["Si", 0.375, 0.375, 0.2425], ["Si", 0.125, 0.625, 0.2425], ["Si", 0.375, 0.875, 0.2425], ["Si", 0.625, 0.125, 0.2425], ["Si", 0.875, 0.375, 0.2425], ["Si", 0.625, 0.625, 0.2425], ["Si", 0.875, 0.875, 0.2425], ["Si", 0.0, 0.0, 0.2078], ["Si", 0.25, 0.25, 0.2078], ["Si", 0.0, 0.5, 0.2078], ["Si", 0.25, 0.75, 0.2078], ["Si", 0.5, 0.0, 0.2078], ["Si", 0.75, 0.25, 0.2078], ["Si", 0.5, 0.5, 0.2078], ["Si", 0.75, 0.75, 0.2078], ["Si", 0.125, 0.375, 0.1732], ["Si", 0.375, 0.125, 0.1732], ["Si", 0.125, 0.875, 0.1732], ["Si", 0.375, 0.625, 0.1732], ["Si", 0.625, 0.375, 0.1732], ["Si", 0.875, 0.125, 0.1732], ["Si", 0.625, 0.875, 0.1732], ["Si", 0.875, 0.625, 0.1732], ["Si", 0.0, 0.25, 0.1386], ["Si", 0.25, 0.0, 0.1386], ["Si", 0.0, 0.75, 0.1386], ["Si", 0.25, 0.5, 0.1386], ["Si", 0.5, 0.25, 0.1386], ["Si", 0.75, 0.0, 0.1386], ["Si", 0.5, 0.75, 0.1386], ["Si", 0.75, 0.5, 0.1386], ["Si", 0.125, 0.125, 0.1039], ["Si", 0.375, 0.375, 0.1039], ["Si", 0.125, 0.625, 0.1039], ["Si", 0.375, 0.875, 0.1039], ["Si", 0.625, 0.125, 0.1039], ["Si", 0.875, 0.375, 0.1039], ["Si", 0.625, 0.625, 0.1039], ["Si", 0.875, 0.875, 0.1039], ["Si", 0.9993, 0.9998, 0.0692], ["Si", 0.2501, 0.2527, 0.0688], ["Si", 0.0019, 0.4957, 0.0684], ["Si", 0.2518, 0.7526, 0.0677], ["Si", 0.5001, 0.9951, 0.0689], ["Si", 0.7559, 0.2476, 0.07], ["Si", 0.4934, 0.5039, 0.07], ["Si", 0.7501, 0.7511, 0.0688], ["Si", 0.1242, 0.3696, 0.032], ["Si", 0.3754, 0.123, 0.035], ["Si", 0.1236, 0.8783, 0.0329], ["Si", 0.3768, 0.6272, 0.0319], ["Si", 0.6263, 0.3797, 0.0394], ["Si", 0.8862, 0.1313, 0.0339], ["Si", 0.6231, 0.871, 0.0326], ["Si", 0.8744, 0.6235, 0.0347], ["Si", 0.0254, 0.2277, 0.9915], ["Si", 0.2323, 0.0235, 0.999], ["Si", 0.0158, 0.7295, 0.0002], ["Si", 0.2245, 0.5255, 0.9998], ["Si", 0.5293, 0.2332, 0.0068], ["Si", 0.7379, 0.0206, 0.0034], ["Si", 0.5274, 0.7206, 0.9959], ["Si", 0.7292, 0.5121, 0.0028], ["O", 0.4924, 0.2246, 0.8992], ["O", 0.5231, 0.5485, 0.3784], ["O", 0.5386, 0.4871, 0.5832], ["O", 0.1507, 0.6486, 0.3603], ["Nb", 0.8786, 0.3588, 0.4086], ["O", 0.0359, 0.8043, 0.8484], ["O", 0.7977, 0.4877, 0.4332], ["O", 0.8836, 0.3205, 0.8289], ["Nb", 0.1591, 0.5176, 0.7855], ["O", 0.5187, 0.0006, 0.3892], ["O", 0.1535, 0.1052, 0.8756], ["O", 0.1023, 0.646, 0.6963], ["O", 0.9542, 0.7789, 0.9643], ["O", 0.4983, 0.2507, 0.4236], ["Nb", 0.705, 0.2839, 0.8335], ["O", 0.6727, 0.134, 0.8556], ["O", 0.0363, 0.3549, 0.9642], ["Nb", 0.6646, 0.5615, 0.4071], ["Nb", 0.3945, 0.3736, 0.8259], ["Nb", 0.4749, 0.662, 0.869], ["Nb", 0.6052, 0.1518, 0.4072], ["O", 0.5928, 0.5984, 0.8985], ["Nb", 0.2594, 0.4611, 0.9149], ["O", 0.3403, 0.6245, 0.5676], ["Nb", 0.4019, 0.902, 0.9302], ["O", 0.871, 0.7175, 0.7965], ["O", 0.3052, 0.4117, 0.7876], ["O", 0.6858, 0.4638, 0.5061], ["O", 0.8121, 0.7389, 0.9036], ["O", 0.3242, 0.1977, 0.8359], ["O", 0.5203, 0.8401, 0.8841], ["O", 0.3627, 0.5358, 0.6528], ["O", 0.694, 0.4119, 0.8627], ["Nb", 0.5211, 0.725, 0.7425], ["O", 0.9141, 0.1784, 0.9639], ["Nb", 0.5829, 0.6595, 0.5816], ["O", 0.7784, 0.9527, 0.9677], ["O", 0.5011, 0.7276, 0.6217], ["O", 0.1119, 0.4992, 0.8983], ["Nb", 0.5828, 0.1821, 0.9367], ["O", 0.471, 0.7745, 0.9594], ["O", 0.0049, 0.028, 0.8334], ["Nb", 0.5646, 0.5566, 0.4975], ["O", 0.3496, 0.6097, 0.897], ["O", 0.6322, 0.615, 0.9865], ["Nb", 0.3829, 0.4735, 0.5618], ["O", 0.2418, 0.845, 0.9022], ["O", 0.1149, 0.3725, 0.662], ["O", 0.6609, 0.6599, 0.8371], ["O", 0.9957, 0.9407, 0.9094], ["O", 0.3941, 0.7605, 0.8291], ["O", 0.2989, 0.96, 0.9653], ["O", 0.0979, 0.1558, 0.7138], ["O", 0.7591, 0.2198, 0.4217], ["Nb", 0.0124, 0.4215, 0.8578], ["O", 0.8658, 0.8781, 0.3591], ["Nb", 0.6457, 0.9613, 0.8629], ["O", 0.7504, 0.2297, 0.7848], ["O", 0.2445, 0.2815, 0.9227], ["O", 0.0087, 0.2707, 0.4298], ["Nb", 0.4289, 0.6942, 0.6653], ["Nb", 0.762, 0.5807, 0.8842], ["O", 0.4536, 0.5302, 0.8375], ["O", 0.7661, 0.905, 0.833], ["O", 0.2288, 0.2189, 0.3819], ["O", 0.6773, 0.7682, 0.7591], ["Nb", 0.3753, 0.9051, 0.8078], ["O", 0.5652, 0.7322, 0.6944], ["O", 0.9139, 0.3368, 0.7267], ["O", 0.7318, 0.6997, 0.3851], ["Nb", 0.112, 0.1442, 0.411], ["O", 0.1381, 0.1277, 0.985], ["Nb", 0.7117, 0.6297, 0.7923], ["O", 0.3803, 0.3758, 0.3548], ["Nb", 0.138, 0.1342, 0.822], ["Nb", 0.314, 0.1928, 0.8866], ["O", 0.2335, 0.0648, 0.7794], ["Nb", 0.275, 0.3906, 0.6411], ["O", 0.2323, 0.9518, 0.8335], ["O", 0.5728, 0.6828, 0.5319], ["O", 0.8778, 0.2785, 0.3634], ["O", 0.2821, 0.4905, 0.9619], ["O", 0.7898, 0.4158, 0.9762], ["O", 0.7375, 0.9649, 0.9013], ["O", 0.7347, 0.6685, 0.591], ["O", 0.3475, 0.8468, 0.3607], ["O", 0.8983, 0.5508, 0.8527], ["O", 0.4237, 0.4633, 0.5141], ["O", 0.1484, 0.5366, 0.8315], ["Nb", 0.0723, 0.3254, 0.7073], ["O", 0.9589, 0.3243, 0.894], ["O", 0.5801, 0.596, 0.449], ["O", 0.3033, 0.7986, 0.6725], ["O", 0.5437, 0.3092, 0.8131], ["O", 0.6376, 0.1331, 0.9917], ["O", 0.8251, 0.4965, 0.9185], ["O", 0.7659, 0.4734, 0.7846], ["O", 0.1577, 0.9001, 0.7261], ["O", 0.3646, 0.0354, 0.8977], ["O", 0.3384, 0.3805, 0.8741], ["Nb", 0.1259, 0.9225, 0.8761], ["O", 0.0245, 0.1924, 0.7805], ["O", 0.9997, 0.4617, 0.7831], ["O", 0.5079, 0.982, 0.8251], ["O", 0.0271, 0.0327, 0.3817], ["O", 0.4923, 0.2817, 0.968], ["O", 0.4143, 0.8484, 0.7614], ["O", 0.1637, 0.4127, 0.7354], ["O", 0.3706, 0.6438, 0.717], ["O", 0.121, 0.6295, 0.9896], ["O", 0.282, 0.3769, 0.5919], ["Nb", 0.862, 0.8705, 0.9317], ["O", 0.1837, 0.6715, 0.7651], ["Nb", 0.211, 0.7308, 0.7171], ["Nb", 0.1003, 0.0354, 0.7502], ["Nb", 0.9256, 0.8666, 0.8147], ["O", 0.9887, 0.4812, 0.3862], ["O", 0.7211, 0.4199, 0.3784], ["O", 0.5341, 0.0114, 0.9393], ["O", 0.544, 0.5907, 0.7706], ["Nb", 0.8913, 0.3174, 0.7762], ["O", 0.1148, 0.301, 0.8352], ["Nb", 0.8858, 0.3338, 0.9408], ["O", 0.3584, 0.2721, 0.6574], ["O", 0.7352, 0.2361, 0.9256], ["O", 0.1837, 0.0662, 0.4429], ["O", 0.6332, 0.2007, 0.3619], ["O", 0.9753, 0.9384, 0.7725]]}, "definitions": "The barrier for holes is the channel's valence edge less the insulator's, and that for electrons is the insulator's conduction edge less the channel's. By our own rule, the glass's valence edge passes over one filled level for every 20 anions, which in oxides usually puts it 0.2 to 0.7 eV under the highest, and with nitrogen can put it further. Its conduction edge passes over up to as many empty levels that are spread over fewer than ten atoms.", "notes_on_the_results": {"why_null": "Most of this design's stacks have no gap, so charge can cross their interfaces and pin the line-up. The mean barriers are left null, as are those of each stack with no gap."}, "run_times": ["r²SCAN and HSE06 on the channel's crystal in our DFT code (8 atoms): 26 s on 16 vCPUs (Intel Xeon).", "melt, quench and vibrations of the glass with PET-MAD, 6 runs (98 atoms): 1,696 to 1,790 s each on 4 vCPUs (Intel Xeon).", "r²SCAN relaxation of the glass in our DFT code, 6 runs (98 atoms): 217 to 749 s each on 16 vCPUs (AMD EPYC, Intel Xeon).", "levels of the glass in our DFT code, once with HSE06 and twice with dielectric-dependent PBE0, 6 runs (98 atoms): 242 to 459 s each on 16 vCPUs (AMD EPYC).", "melt and quench of the insulator on the channel with PET-MAD, 10 runs (216 atoms): 587 to 1,181 s each on 16 vCPUs (AMD EPYC, Intel Xeon).", "r²SCAN relaxation of the stack in our DFT code, 10 runs (216 atoms): 174 to 783 s each on 16 vCPUs (AMD EPYC, Intel Xeon)."]}